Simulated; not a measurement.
{"formula": "Li4P2O7", "space_group": "C2/c", "property": "band gap", "method": {"name": "HSE06, without phonons or spin–orbit coupling, but for the values that name the coupling", "program": "dft"}, "notes": ["HSE06's band edges were sought on its k-mesh, at points where the ground state's bands lie at or near their edges, and where its own levels pointed to a narrower gap. So a place that symmetry doesn't fix is usually taken from those bands, and is only rough.", "Coordinates of k are in the reciprocal axes of the conventional cell."], "values": {"band_gap_eV": 7.55, "gap_type": "indirect", "valence_top_at": "near k = (0.44, 0, −0.26)", "conduction_bottom_at": "Γ", "least_direct_gap_eV": 7.62, "least_direct_gap_at": "near k = (0.08, 0, −0.08)", "band_gap_with_spin_orbit_eV": 7.55}, "structure": {"cell": {"a": 12.98, "b": 5.104, "c": 8.974, "beta": 104.28}, "sites": [["Li", "8f", 0.0813, 0.1563, 0.0428], ["Li", "8f", 0.2346, 0.11, 0.8521], ["P", "8f", 0.1054, 0.3689, 0.3597], ["O", "4e", 0, 0.4976, 0.25], ["O", "8f", 0.0687, 0.1848, 0.4674], ["O", "8f", 0.1641, 0.3924, 0.9397], ["O", "8f", 0.1664, 0.2271, 0.2577]], "relaxed_in": "r²SCAN", "starting_structure": "a calculated one from the Materials Project"}, "ground_state": {"method": "r²SCAN", "program": "dft", "energy_above_hull_meV_per_atom": 0, "band_gap_eV": 6.36, "magnetic_order": "none"}, "notes_on_the_results": {"notes": ["At their nearest, the two edges' k-points lie 0.25 Å⁻¹ apart.", "Spin–orbit coupling doesn't change the gap in r²SCAN on this structure, and so is taken not to change HSE06's.", "The remaining notes are on the crystal's structure and ground state.", "The crystal's relaxation began in space group P2_1/c with 52 atoms in the primitive cell, and ended within 0.03 Å of the higher symmetry of space group C2/c."], "on_the_method": {"known_error": "In our tests on 19 crystals other than halides to which it gave over 6 eV, HSE06 missed the measured gap, mostly an edge of absorption, by 0.65 eV on average, and was usually too narrow."}}, "run_times": {"this_property": ["HSE06 single point with band energies (26 atoms, 30 k-points, bands at 6 k-points): 16 s on 16 vCPUs (AMD EPYC).", "r²SCAN+SOC single point with band energies (26 atoms, 36 k-points, with a search for the band edges over many further k-points): 17 s on 16 vCPUs (AMD EPYC).", "Together these used 8.8 vCPU-minutes.", "Of these, the runs added for a study of the band edges with spin–orbit coupling (methods run: r²SCAN+SOC) used 4.5 vCPU-minutes.", "A calculation may also rest on runs that weren't added for it."]}}